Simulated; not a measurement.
{"formula": "CrF3·9H2O", "space_group": "R3", "property": "orbital make-up of the electronic states", "method": {"name": "r²SCAN+U+rVV10 (U = 1 eV on Cr), with Löwdin's projections of the states", "program": "our DFT code", "known_error": "In our tests on eleven compounds of Cr to Ni, VASP's U, which acts on other orbitals than our DFT code's, gave the d states 1 to 9 points more of the valence edge, in one made the lowest empty state another band's, and moved the d states' centre up by up to 0.4 eV and the anion's p down by up to 0.6 in the five where those were compared, while another choice of orbitals often changes a share by 10 to 60% of itself."}, "notes": ["Our DFT code projects the states on free atoms' orbitals, made orthogonal by Löwdin's method, and our own script averages over energy, so counts and shares are approximate.", "A shell's centre is the mean energy of the middle 80% of its filled states, over all its element's atoms, and its marks are the means around their 10% and 90% points. Its count includes its share of the bonds, so a formally empty shell has one too.", "What a shell has below the lowest energy that is counted, as in the 2s bands of N, O and F, is left out, so its count can be short.", "Energies are from the valence-band top, and states are counted down to −12 eV. A shell may have gaps between its marks, so its centre is a mean and needn't be a level. Weight in a distant band can pull a mark far out, and the centre too.", "The U lowers the filled states of the shell that it acts on and raises the empty ones, so these figures depend on its size.", "The shares of the highest filled and the lowest empty state are means over any states that are degenerate with them. Those within 0.3 eV can differ, since a flatter band nearby can outweigh that state.", "The rest of the states lies in shells that aren't named, such as most elements' outer s, or in no orbital, as between the atoms. Most metals' empty p shells aren't projected on, so their neighbours' counts and shares take in part of that weight.", "The remaining notes are on the crystal's structure and ground state.", "In our tests on oxides, the gap in r²SCAN with a U missed measured ones by 0.5 eV on average, and was about as often too wide as too narrow.", "r²SCAN+U+rVV10 can choose the wrong magnetic order, or give one to a crystal that really has none."], "caution": "The crystal's structure or ground state is in some doubt; see the notes after the results.", "values": {"filled_shells": {"Cr 3d": {"electrons_per_atom": 4.0, "centre_eV": -1.88, "lower_mark_eV": -5.7, "upper_mark_eV": 0.0}, "O 2p": {"electrons_per_atom": 5.0, "centre_eV": -4.05, "lower_mark_eV": -7.6, "upper_mark_eV": -1.4}, "H 1s": {"electrons_per_atom": 0.4, "centre_eV": -7.04, "lower_mark_eV": -7.7, "upper_mark_eV": -4.5}, "F 2p": {"electrons_per_atom": 5.7, "centre_eV": -2.56, "lower_mark_eV": -5.3, "upper_mark_eV": -1.8}}, "shares_within_0.3_eV_of_the_valence_band_top_percent": {"Cr 3d": 58, "O 2p": 37, "H 1s": 1, "F 2p": 1, "the rest": 3}, "shares_within_0.3_eV_of_the_conduction_band_bottom_percent": {"Cr 3d": 70, "O 2p": 18, "H 1s": 1, "the rest": 11}, "shares_of_the_highest_filled_state_percent": {"Cr 3d": 58, "O 2p": 38, "F 2p": 1, "H 1s": 1, "the rest": 2}, "shares_of_the_lowest_empty_state_percent": {"Cr 3d": 70, "O 2p": 17, "H 1s": 1, "the rest": 12}, "other_spins_edge_below_the_valence_band_top_eV": 1.32, "other_spins_edge_above_the_conduction_band_bottom_eV": 0.54, "top_and_bottom_have_opposite_spins": false}, "structure": {"cell": {"a": 10.603, "c": 8.226}, "sites": [["Cr", "3a", 0, 0, 0], ["O", "9b", -0.0036, 0.1517, 0.1345], ["O", "9b", 0.1535, 0.1559, 0.868], ["O", "9b", 0.1852, 0.4285, 0.1001], ["H", "9b", 0.0451, 0.8551, 0.758], ["H", "9b", 0.0771, 0.4821, 0.7847], ["H", "9b", 0.1447, 0.4807, 0.162], ["H", "9b", 0.1484, 0.739, 0.5563], ["H", "9b", 0.1772, 0.7202, 0.1528], ["H", "9b", 0.1833, 0.0441, 0.2466], ["F", "9b", 0.0858, 0.5719, 0.2496]], "relaxed_in": "r²SCAN+U+rVV10 (U = 1 eV on Cr)", "starting_structure": "a calculated one from the Materials Project"}, "ground_state": {"method": "r²SCAN+U+rVV10", "program": "our DFT code", "energy_above_hull_meV_per_atom": 5, "magnetic_order": "ferromagnetic", "kind_of_order_is_decided_in_this_method": false}, "notes_on_the_results": {"notes": ["The remaining notes are on the crystal's structure and ground state.", "The magnetic order is undecided, since the lowest states are too close to rank with confidence."]}, "run_times": {"this_property": ["Our DFT code, r²SCAN+U+rVV10 single point with density of states (31 atoms, 4×4×4 k-mesh, 9×9×9 k-mesh for the density of states, spin-polarised): 74 s on 16 vCPUs (AMD EPYC)."]}}